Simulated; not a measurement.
{"formula": "Na2AgCdCl5", "space_group": "Cmc2_1", "property": "orbital make-up of the electronic states", "method": {"name": "r²SCAN+rVV10, with Löwdin's projections of the states", "program": "our DFT code", "known_error": "In our tests on 61 crystals, our DFT code and VASP agreed within 0.05 eV on a centre and 1 point on a share nine times in ten, but another choice of orbitals often changes a share by 10 to 60% of itself, and typically moves a centre by 0.1 eV, or by 0.3 for an early metal's d and 0.7 for a metal's p."}, "notes": ["Our DFT code projects the states on free atoms' orbitals, made orthogonal by Löwdin's method, and our own script averages over energy, so counts and shares are approximate.", "A shell's centre is the mean energy of the middle 80% of its filled states, over all its element's atoms, and its marks are the means around their 10% and 90% points. Its count includes its share of the bonds, so a formally empty shell has one too.", "In our tests against measurement (in arXiv:1505.05245 and arXiv:2007.11150), r²SCAN put the d states of Zn and Cd 1.6 to 3.2 eV too high.", "Energies are from the valence-band top, and states are counted down to −12 eV, or −17 for Cd 4d and Cl 3p. A shell may have gaps between its marks, so its centre is a mean and needn't be a level. Weight in a distant band can pull a mark far out, and the centre too.", "The shares of the highest filled and the lowest empty state are means over any states that are degenerate with them. Those within 0.3 eV can differ, since a flatter band nearby can outweigh that state.", "The remaining notes are on the crystal's structure and ground state.", "r²SCAN+rVV10 puts Cu's and Ag's filled d levels too high, so such a compound's gap is typically 1 to 2 eV too narrow, and can close."], "caution": "Some of these results are doubtful; see the notes after them.", "values": {"filled_shells": {"Ag 4d": {"electrons_per_atom": 9.9, "centre_eV": -1.61, "lower_mark_eV": -3.3, "upper_mark_eV": -0.3}, "Cd 4d": {"electrons_per_atom": 10.0, "centre_eV": -7.46, "lower_mark_eV": -7.6, "upper_mark_eV": -6.9}, "Cl 3p": {"electrons_per_atom": 5.7, "centre_eV": -2.44, "lower_mark_eV": -3.9, "upper_mark_eV": -1.0}}, "shares_within_0.3_eV_of_the_valence_band_top_percent": {"Ag 4d": 50, "Cl 3p": 47, "the rest": 3}, "shares_within_0.3_eV_of_the_conduction_band_bottom_percent": {"Cl 3p": 11, "Ag 4d": 1, "the rest": 88}, "shares_of_the_highest_filled_state_percent": {"Ag 4d": 49, "Cl 3p": 48, "the rest": 3}, "shares_of_the_lowest_empty_state_percent": {"Cl 3p": 8, "Ag 4d": 1, "the rest": 91}}, "structure": {"cell": {"a": 3.855, "b": 16.224, "c": 13.62}, "sites": [["Na", "4a", 0, 0.0707, 0], ["Na", "4a", 0, 0.139, 0.3886], ["Ag", "4a", 0, 0.4448, 0.2242], ["Cd", "4a", 0, 0.244, 0.6253], ["Cl", "4a", 0, 0.0871, 0.5971], ["Cl", "4a", 0, 0.248, 0.984], ["Cl", "4a", 0, 0.2735, 0.2569], ["Cl", "4a", 0, 0.3981, 0.6386], ["Cl", "4a", 0, 0.488, 0.889]], "relaxed_in": "r²SCAN+rVV10", "starting_structure": "a calculated one from the Alexandria database"}, "ground_state": {"method": "r²SCAN+rVV10", "program": "our DFT code", "energy_above_hull_meV_per_atom": 42, "magnetic_order": "none"}, "notes_on_the_results": {"notes": ["The rest of the states lies in shells that aren't named, such as most elements' outer s, or in no orbital, as between the atoms. At the conduction-band bottom it is so large that the named shells are a poor description. Most metals' empty p shells aren't projected on, so their neighbours' counts and shares take in part of that weight."]}, "run_times": {"this_property": ["Our DFT code, r²SCAN+rVV10 single point with density of states (18 atoms, 147 k-points, 900-point k-mesh for the density of states): 3.0 min on 16 vCPUs (Intel Xeon)."]}}